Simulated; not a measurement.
{"formula": "C13H14AgClN2O4S2", "space_group": "P-1", "property": "Bader charges", "method": {"name": "r²SCAN+rVV10, with Bader's analysis of the density", "program": "our DFT code", "known_error": "In our tests on over 100 crystals, our DFT code's and VASP's mean charges of an element differed by 0.01 e in the median, and by about 0.3 e at most, in perchlorates, where our DFT code's match a calculation with all the electrons."}, "notes": ["Sites are numbered by element in the order of the structure's list, and are given only where an element's atoms differ by 0.05 e or more.", "A Bader charge is not an oxidation state: in a salt it's usually smaller, and in an alloy it also counts how the atoms share the space.", "Our own script averages the atoms' charges, and gives any maximum of the density on a bond between two like atoms of a non-metal or metalloid to those atoms.", "The remaining notes are on the crystal's structure and ground state.", "r²SCAN+rVV10 puts Cu's and Ag's filled d levels too high, so such a compound's gap is typically 0.6 to 1.1 eV too narrow, and can close."], "values": {"mean_charges_e": {"Ag": 0.61, "C": 0.12, "O": -1.05, "N": -1.29, "H": 0.08, "S": 0.12, "Cl": 3.29}, "charges_of_unlike_sites_e": {"C1": 0.5, "C2": 0.36, "C3": 0.04, "C4": -0.1, "C5": -0.01, "C6": 0.0, "C7": -0.1, "C8": -0.03, "C9": 0.38, "C10": 0.51, "C11": 0.01, "C12": -0.01, "C13": -0.01, "H1": 0.04, "H2": 0.12, "H3": 0.09, "H4": 0.01, "H5": 0.07, "H6": 0.11, "H7": 0.12, "H8": 0.09, "H9": 0.09, "H10": 0.08, "H11": 0.07, "H12": 0.09, "H13": 0.1, "H14": 0.07}, "mean_basin_volumes_Å3": {"Ag": 21.6, "C": 9.9, "O": 17.1, "N": 12.7, "H": 6.0, "S": 23.7, "Cl": 5.5}}, "structure": {"cell": {"a": 7.891, "b": 8.924, "c": 11.272, "alpha": 78.46, "beta": 85.66, "gamma": 83.55}, "sites": [["Ag", "2i", 0.1012, 0.4062, 0.1793], ["C", "2i", 0.1151, 0.6666, 0.5799], ["C", "2i", 0.1258, 0.405, 0.6573], ["C", "2i", 0.1474, 0.9645, 0.8565], ["C", "2i", 0.1698, 0.0908, 0.7457], ["C", "2i", 0.2345, 0.6448, 0.487], ["C", "2i", 0.2419, 0.3729, 0.5638], ["C", "2i", 0.244, 0.8146, 0.8324], ["C", "2i", 0.2962, 0.4948, 0.4786], ["C", "2i", 0.3044, 0.4979, 0.9339], ["C", "2i", 0.3621, 0.2405, 0.0178], ["C", "2i", 0.4181, 0.4849, 0.8345], ["C", "2i", 0.4955, 0.6577, 0.1705], ["C", "2i", 0.4743, 0.2172, 0.9214], ["O", "2i", 0.1417, 0.1104, 0.28], ["O", "2i", 0.2554, 0.0181, 0.4729], ["O", "2i", 0.3841, 0.2128, 0.3312], ["O", "2i", 0.4068, 0.9579, 0.2956], ["N", "2i", 0.0617, 0.5499, 0.6642], ["N", "2i", 0.2803, 0.3785, 0.0255], ["H", "2i", 0.0116, 0.9498, 0.8756], ["H", "2i", 0.0579, 0.7806, 0.5879], ["H", "2i", 0.1227, 0.06, 0.6662], ["H", "2i", 0.1953, 0.9951, 0.9362], ["H", "2i", 0.2142, 0.7925, 0.7449], ["H", "2i", 0.2755, 0.7434, 0.4234], ["H", "2i", 0.2872, 0.2562, 0.5561], ["H", "2i", 0.3042, 0.1102, 0.7284], ["H", "2i", 0.3352, 0.1479, 0.0929], ["H", "2i", 0.3818, 0.8173, 0.8329], ["H", "2i", 0.3863, 0.4703, 0.406], ["H", "2i", 0.4054, 0.6734, 0.2455], ["H", "2i", 0.4378, 0.5842, 0.764], ["H", "2i", 0.4618, 0.8956, 0.0825], ["S", "2i", 0.0491, 0.2662, 0.7746], ["S", "2i", 0.1746, 0.6639, 0.9531], ["Cl", "2i", 0.2982, 0.0742, 0.3464]], "relaxed_in": "r²SCAN+rVV10", "starting_structure": "a measured one from the Crystallography Open Database"}, "ground_state": {"method": "r²SCAN+rVV10", "program": "our DFT code", "energy_above_hull_meV_per_atom": 455, "magnetic_order": "none"}, "notes_on_the_results": {"notes": ["The remaining notes are on the crystal's structure and ground state.", "Its volume ends 6% smaller than in the measured structure from which it began. The calculation leaves out thermal and zero-point expansion."]}, "run_times": {"this_property": ["Our DFT code, r²SCAN+rVV10 single point with Bader charges (74 atoms, 60 k-points): 54 s on 16 vCPUs (AMD EPYC)."]}}